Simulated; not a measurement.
{"formula": "BaAuF", "space_group": "Cmcm", "property": "relaxed structure and formation energy", "method": {"name": "r²SCAN+rVV10", "program": "our DFT code"}, "notes": ["A learned potential took the relaxation's first steps, and DFT finished it. No distortion of lower symmetry was looked for, except any that an order of spins or orbitals brings, so the crystal may be unstable against one.", "The values with spin–orbit coupling rest on a further run, with no atom moved. All the others leave it out. In our tests on six compounds, our DFT code and VASP differed by 0.01 eV per atom on average in the coupling's effect on the formation energy.", "The hull is built from a list of measured and predicted phases of these elements, in the same method. Most of those were relaxed by a learned potential and then loosely by DFT, which in a few left the potential's cell as it was.", "In our tests the cohesive energies of 22 transition metals missed by 0.4 eV per atom on average, and a compound carries its elements' errors in proportion.", "The formation energy is relative to bcc Ba, fcc Au and F₂ molecules.", "Our list of phases has no other structure of this formula, so none was compared.", "Its two gaps alone don't show whether spin–orbit coupling has inverted the bands."], "caution": "Some of these results are doubtful; see the notes after them.", "structure": {"cell": {"a": 4.235, "b": 14.663, "c": 4.616}, "sites": [["Ba", "4c", 0, 0.1517, 0.25], ["Au", "4c", 0, 0.4487, 0.25], ["F", "4c", 0, 0.7545, 0.25]], "relaxed_in": "r²SCAN+rVV10", "before_relaxation": {"source": "a calculated one from the Alexandria database", "space_group": "Cmcm", "cell": {"a": 4.32, "b": 15.209, "c": 4.696}, "sites": [["Ba", "4c", 0, 0.1523, 0.25], ["Au", "4c", 0, 0.4506, 0.25], ["F", "4c", 0, 0.7531, 0.25]]}}, "values": {"formation_energy_eV_per_atom": -2.41, "energy_above_hull_meV_per_atom": 87, "cohesive_energy_eV_per_atom": 4.72, "band_gap_eV": 0.0, "states_at_fermi_level_per_eV_per_atom": 0.06, "unenhanced_sommerfeld_coefficient_mJ_per_K2_per_mol_of_atoms": 0.15, "density_g_per_cm3": 8.19, "volume_Å3_per_atom": 23.89, "magnetic_order": "none", "formation_energy_with_spin_orbit_eV_per_atom": -2.391, "band_gap_with_spin_orbit_eV": 0.13, "dimensions_of_bonding": 3, "is_polar": false, "nearest_neighbours_Å": {"Ba–F": 2.6, "Au–Au": 2.75}, "neighbours": {"Ba": "4 F (2 at 2.60 and 2 at 2.69 Å) and 4 Au at 3.46 Å", "Au": "2 Au at 2.75 Å (114° apart) and 4 Ba at 3.46 Å", "F": "4 Ba (2 at 2.60 and 2 at 2.69 Å) [FBa₄ tetrahedron, angles 107 to 118°]"}, "lowest_mixture_of_other_formulas": [{"formula": "BaAu2", "space_group": "P6/mmm", "share_of_atoms": 0.5, "formation_energy_eV_per_atom": -0.771, "structure_is_from": "the Materials Project"}, {"formula": "BaF2", "space_group": "Fm-3m", "share_of_atoms": 0.5, "formation_energy_eV_per_atom": -4.222, "structure_is_from": "the Materials Project"}], "energy_above_that_mixture_meV_per_atom": 87}, "notes_on_the_results": {"notes": ["The states at the Fermi level are averaged over about 0.1 eV. Its bands overlap so little that this average may be what gives it most of them, so they and the Sommerfeld coefficient are only rough.", "In a separate calculation of its elastic constants at 0 K, a strain lowered the structure's energy, so it came out mechanically unstable. These values are for it undistorted.", "Through its 4 F, Ba shares edges with 4 Ba, and corners with 4 Ba (Ba–F–Ba 109 to 118°). That count leaves out Au.", "No moments survive from a start with parallel spins.", "It has no gap, as the valence and conduction bands overlap, by at least 0.06 eV.", "Its bands, in r²SCAN+rVV10, touch or overlap only slightly, and that functional can close a real gap."], "on_the_method": {"known_error": "On compounds with a large volume per atom in our tests, it missed measured formation enthalpies by 0.06 eV per atom and volumes by 1.7% on average. Its competing phases and elements may have used any of our builds. Put on one zero, their energies agreed within 0.13 meV per atom in nine of ten, but about one magnetic run in fifty ended in another state."}}, "run_times": {"relaxation_and_ground_state": ["The learned potential PET-MAD, first guess at the structure, which DFT may not use (6 atoms): 16 s on 4 vCPUs (AMD EPYC).", "Our DFT code, r²SCAN+rVV10 single point, 5 runs (6 atoms): from 6 s (120 k-points, light settings) to 15 s (280 k-points) on 4 vCPUs (AMD EPYC), summing to 52 s.", "Our DFT code, r²SCAN+rVV10 relaxation (6 atoms, 160 k-points, 6 steps): 17 s on 4 vCPUs (AMD EPYC).", "Our DFT code, r²SCAN+rVV10 single point with band energies, 2 runs (6 atoms, 200 k-points): 4 s (bands at 170 k-points) and 14 s (bands at 866 k-points) on 16 vCPUs (AMD EPYC).", "Our DFT code, r²SCAN+rVV10 single point with band energies (6 atoms, 200 k-points, bands at 17 k-points): 10 s on 4 vCPUs (AMD EPYC).", "Our DFT code, r²SCAN+rVV10 single point with density of states (6 atoms, 189 k-points, 1,512-point k-mesh for the density of states): 10 s on 16 vCPUs (AMD EPYC).", "Our DFT code, r²SCAN+rVV10+SOC single point with density of states (6 atoms, 189 k-points, 1,512-point k-mesh for the density of states): 64 s on 16 vCPUs (AMD EPYC).", "Our DFT code, r²SCAN+rVV10+SOC single point with band energies, 2 runs (6 atoms, 189 k-points): 9 s (with a search for the band edges over many further k-points) and 10 s (bands at 14 k-points) on 16 vCPUs (AMD EPYC).", "Together these used 36 vCPU-minutes."]}}